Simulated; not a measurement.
{"formula": "VNi4Pt4", "space_group": "P1", "property": "Bader charges", "method": {"name": "r²SCAN, with Bader's analysis of the density", "program": "our DFT code", "known_error": "In our tests on over 100 crystals, our DFT code's and VASP's mean charges of an element differed by 0.01 e in the median, and by about 0.3 e at most, in perchlorates, where our DFT code's match a calculation with all the electrons."}, "notes": ["Sites are numbered by element in the order of the structure's list, and are given only where an element's atoms differ by 0.05 e or more.", "A Bader charge is not an oxidation state: in a salt it's usually smaller, and in an alloy it also counts how the atoms share the space.", "Our own script averages the atoms' charges, and gives any maximum of the density on a bond between two like atoms of a non-metal or metalloid to those atoms.", "Electrons between the atoms, as in an electride, count as an atom's unless the density has a maximum there.", "The values leave out spin–orbit coupling.", "The remaining notes are on the crystal's structure and ground state.", "r²SCAN can give a metal moments that are too large, or that the real one lacks, and can choose the wrong order."], "structure": {"cell": {"a": 4.545, "b": 4.597, "c": 5.945, "alpha": 82.73, "beta": 74.79, "gamma": 79.41}, "sites": [["V", "1a", 0, 0, 0], ["Ni", "1a", 0.1097, 0.2273, 0.555], ["Ni", "1a", 0.2238, 0.4576, 0.1109], ["Ni", "1a", 0.3303, 0.6791, 0.6645], ["Ni", "1a", 0.8846, 0.7706, 0.4475], ["Pt", "1a", 0.421, 0.8955, 0.2321], ["Pt", "1a", 0.538, 0.1178, 0.7755], ["Pt", "1a", 0.6827, 0.3279, 0.3336], ["Pt", "1a", 0.8035, 0.5536, 0.8817]], "relaxed_in": "r²SCAN", "starting_structure": "a calculated one from the Alexandria database"}, "values": {"mean_charges_e": {"V": 1.36, "Ni": 0.23, "Pt": -0.58}, "charges_of_unlike_sites_e": {"Pt1": -0.61, "Pt2": -0.59, "Pt3": -0.49, "Pt4": -0.62}, "mean_basin_volumes_Å3": {"V": 8.9, "Ni": 10.5, "Pt": 16.6}}, "ground_state": {"method": "r²SCAN", "program": "our DFT code", "energy_above_hull_meV_per_atom": 55, "magnetic_order": "ferrimagnetic"}, "run_times": {"this_property": ["Our DFT code, r²SCAN single point with Bader charges (9 atoms, 792 k-points, spin-polarised): 4.4 min on 16 vCPUs (AMD EPYC)."]}}